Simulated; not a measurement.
{"formula": "C26H40O2", "space_group": "P-1", "property": "band gap", "method": {"name": "HSE06, without phonons or spin–orbit coupling, but for the values that name the coupling", "program": "dft", "known_error": ""}, "notes": ["Coordinates of k are in the reciprocal axes of the conventional cell."], "structure": {"cell": {"a": 7.19, "b": 8.976, "c": 9.117, "alpha": 63.9, "beta": 90.42, "gamma": 89.3}, "sites": [["C", "2i", 0.0085, 0.2495, 0.4433], ["C", "2i", 0.0392, 0.7989, 0.0149], ["C", "2i", 0.0982, 0.2737, 0.8459], ["C", "2i", 0.1458, 0.3196, 0.3062], ["C", "2i", 0.257, 0.3627, 0.8836], ["C", "2i", 0.2815, 0.8879, 0.5005], ["C", "2i", 0.2904, 0.8869, 0.3497], ["C", "2i", 0.3053, 0.4037, 0.3496], ["C", "2i", 0.3942, 0.4391, 0.7449], ["C", "2i", 0.4189, 0.9649, 0.7075], ["C", "2i", 0.4247, 0.963, 0.5535], ["C", "2i", 0.4469, 0.4751, 0.2139], ["C", "2i", 0.441, 0.9611, 0.2468], ["H", "2i", 0.029, 0.1095, 0.0965], ["H", "2i", 0.0256, 0.361, 0.7341], ["H", "2i", 0.0463, 0.6523, 0.5273], ["H", "2i", 0.074, 0.1532, 0.5541], ["H", "2i", 0.0735, 0.4088, 0.1956], ["H", "2i", 0.098, 0.7022, 0.9859], ["H", "2i", 0.1546, 0.8598, 0.0442], ["H", "2i", 0.1559, 0.1752, 0.8183], ["H", "2i", 0.2001, 0.2201, 0.2792], ["H", "2i", 0.1823, 0.8303, 0.3092], ["H", "2i", 0.1999, 0.4602, 0.913], ["H", "2i", 0.2503, 0.5035, 0.3765], ["H", "2i", 0.304, 0.9074, 0.7876], ["H", "2i", 0.331, 0.2754, 0.9944], ["H", "2i", 0.3216, 0.5287, 0.6345], ["H", "2i", 0.3748, 0.3147, 0.4621], ["H", "2i", 0.377, 0.5635, 0.1011], ["H", "2i", 0.4505, 0.3426, 0.7139], ["H", "2i", 0.4449, 0.9588, 0.1288], ["H", "2i", 0.5029, 0.3754, 0.1874], ["O", "2i", 0.142, 0.8212, 0.6073]], "relaxed_in": "r²SCAN+rVV10", "starting_structure": "a measured one from the Crystallography Open Database"}, "values": {"band_gap_eV": 3.81, "gap_type": "direct", "valence_top_at": "zone-boundary point k = (0.5, 0.5, 0.5)", "conduction_bottom_at": "zone-boundary point k = (0.5, 0.5, 0.5)", "least_direct_gap_eV": 3.81, "band_gap_with_spin_orbit_eV": 3.81}, "ground_state": {"method": "r²SCAN+rVV10", "program": "dft", "energy_above_hull_meV_per_atom": 90, "band_gap_eV": 3.12, "magnetic_order": "none"}, "notes_on_the_results": {"notes": ["Spin–orbit coupling doesn't change the gap in r²SCAN on this structure, and so is taken not to change HSE06's.", "The remaining notes are on the crystal's structure and ground state.", "Its volume ends 5% smaller than in the measured structure from which it began. The calculation leaves out thermal and zero-point expansion."]}, "run_times": {"this_property": ["HSE06 single point with band energies (68 atoms, 12 k-points, bands at 6 k-points): 14 s on 16 vCPUs (AMD EPYC).", "r²SCAN single point, 2 runs (68 atoms): 7 s (24 k-points) and 13 s (80 k-points) on 16 vCPUs (AMD EPYC).", "r²SCAN single point with band energies, 3 runs (68 atoms, 24 k-points): from 9 s (bands at 24 k-points) to 26 s (bands at 107 k-points) on 16 vCPUs, summing to 52 s.", "r²SCAN+SOC single point with band energies (68 atoms, 24 k-points, with a search for the band edges over many further k-points): 35 s on 16 vCPUs (Intel Xeon).", "Together these used 32 vCPU-minutes.", "Of these, the runs added for a study of the band edges with spin–orbit coupling (methods run: r²SCAN, r²SCAN+SOC) used 29 vCPU-minutes.", "A calculation may also rest on runs that weren't added for it."]}}